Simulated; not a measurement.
{"formula": "Nb2CoSi2", "space_group": "C2/m", "property": "electric field gradients and quadrupole couplings", "method": {"name": "r²SCAN", "program": "dft", "known_error": "In our tests on 74 crystals, none a known magnet or with a U, 83 quadrupole couplings lay typically 10% from the measured ones, but small ones can be far off, and in four salts with nearly degenerate d orbitals Fe's Mössbauer splittings were mostly 1.6 to 3 times too large."}, "notes": ["The gradients are for atoms at rest. Vzz is the tensor's principal value of largest size. A coupling is the size of eQVzz/h, for the isotope's tabulated quadrupole moment Q (Stone, IAEA, INDC(NDS)-0833, 2021). A site's number counts its element's sites in the structure's order.", "The gradients are those of the magnetic state, whose order, uneven filling of the orbitals or slight distortion can give a site a gradient or an asymmetry that the structure's symmetry forbids. Where it makes a site's atoms differ, the largest is given. An NQR line leaves out the hyperfine field of that order, which would split it.", "The remaining notes are on the crystal's structure and ground state.", "r²SCAN puts the magnetic metals Cr, Fe and Co too low in energy beside many of their compounds, so one that has been made can seem unstable, most of all where that element is among its competing phases.", "r²SCAN can give a metal moments that are too large, or that the real one lacks, and can choose the wrong order."], "caution": "Some of these results are doubtful; see the notes after them.", "structure": {"cell": {"a": 9.655, "b": 3.677, "c": 9.101, "beta": 118.85}, "sites": [["Nb", "4i", 0.0141, 0, 0.1786], ["Nb", "4i", 0.1913, 0, 0.6035], ["Co", "4i", 0.285, 0, 0.1324], ["Si", "4i", 0.357, 0, 0.932], ["Si", "4i", 0.4828, 0, 0.6197]], "relaxed_in": "r²SCAN", "starting_structure": "a calculated one from the Open Quantum Materials Database"}, "values": {"sites": {"Nb1": {"Vzz_1e21_V_per_m2": 3.41, "asymmetry": 0.6, "Vzz_axis": "along b", "isotope": "93Nb", "quadrupole_coupling_size_MHz": 26.4, "highest_NQR_line_MHz": 4.27}, "Nb2": {"Vzz_1e21_V_per_m2": -3.82, "asymmetry": 0.1, "Vzz_axis": "at 27° to its shortest bond (to Si)", "isotope": "93Nb", "quadrupole_coupling_size_MHz": 29.5, "highest_NQR_line_MHz": 4.92}, "Co": {"Vzz_1e21_V_per_m2": 3.87, "asymmetry": 0.37, "isotope": "59Co", "quadrupole_coupling_size_MHz": 39.3, "highest_NQR_line_MHz": 8.3}, "Si1": {"Vzz_1e21_V_per_m2": 2.55, "asymmetry": 0.49}, "Si2": {"Vzz_1e21_V_per_m2": 2.02, "asymmetry": 0.47}}}, "ground_state": {"method": "r²SCAN", "program": "dft", "energy_above_hull_meV_per_atom": 19, "magnetic_order": "antiferromagnetic"}, "notes_on_the_results": {"notes": ["By Löwdin's projections, Nb1's d orbitals hold 4.43 electrons, and dxy + dx²−y² − (dxz + dyz)/2 − dz² is +0.02, with z along the axis of Vzz; Nb2's d orbitals hold 4.41 electrons, and dxy + dx²−y² − (dxz + dyz)/2 − dz² is −0.09, with z along the axis of Vzz. These counts move charge from anions to cations, so they compare only between sites with like neighbours, and to about 0.03 electron. A positive imbalance makes Vzz more positive, but uneven p orbitals, which aren't counted, often outweigh it.", "At Co, Si1 and Si2, a coarser mesh of k-points may change the gradient by up to a quarter, or by 0.04 × 10²¹ V/m² where it is small.", "The remaining notes are on the crystal's structure and ground state.", "The crystal lies 19 meV per atom above another structure of this formula, one built by analogy with a form of Nb₂CoB₂, in space group Immm."]}, "run_times": {"this_property": ["r²SCAN single point with electric field gradients, 2 runs (20 atoms, spin-polarised): 68 s (320 k-points) and 3.9 min (660 k-points) on 16 vCPUs.", "r²SCAN single point (20 atoms, 320 k-points, spin-polarised): 3.0 min on 16 vCPUs (Intel Xeon).", "Together these used 2.2 vCPU-hours."]}}